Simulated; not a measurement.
{"formula": "TlCd(NO2)3", "space_group": "R3", "property": "electric field gradients and quadrupole couplings", "method": {"name": "r²SCAN", "program": "dft", "known_error": "In our tests on 74 crystals, 83 quadrupole couplings of various elements lay typically 10% from the measured ones, and within 25% four times in five, though small ones can be far off."}, "notes": ["The gradients are for atoms at rest. Vzz is the tensor's principal value of largest size. A coupling is the size of eQVzz/h, for the isotope's tabulated quadrupole moment Q (Stone, IAEA, INDC(NDS)-0833, 2021). A site's number counts its element's sites in the structure's order.", "Spin–orbit coupling is left out, which can move the gradients at and beside Tl. In our tests it moved some heavy elements' by next to nothing, and Bi's in Bi₂Se₃ by over half.", "We haven't compared a gradient at Tl with measurement, so the known error doesn't cover it.", "The remaining notes are on the crystal's structure and ground state.", "The gap of an oxide of Zn, Cd, In or tetravalent Sn in r²SCAN is often half the real one.", "With spin–orbit coupling a gap in r²SCAN is usually too narrow, so it needn't be nearer the real one than the gap without."], "caution": "The crystal's structure or ground state is in some doubt; see the notes after the results.", "values": {"sites": {"Tl": {"Vzz_1e21_V_per_m2": -1.2, "asymmetry": 0.0}, "Cd": {"Vzz_1e21_V_per_m2": -2.31, "asymmetry": 0.0}, "N": {"Vzz_1e21_V_per_m2": -10.8, "asymmetry": 0.29, "Vzz_axis": "at 57° to its shortest bond (to O)", "isotope": "14N", "quadrupole_coupling_size_MHz": 5.35, "highest_NQR_line_MHz": 4.4}, "O1": {"Vzz_1e21_V_per_m2": -18.0, "asymmetry": 0.69, "isotope": "17O", "quadrupole_coupling_size_MHz": 11.2, "highest_NQR_line_MHz": 3.11}, "O2": {"Vzz_1e21_V_per_m2": -19.0, "asymmetry": 0.57, "isotope": "17O", "quadrupole_coupling_size_MHz": 11.7, "highest_NQR_line_MHz": 3.34}}}, "structure": {"cell": {"a": 7.615, "c": 9.151}, "sites": [["Tl", "3a", 0, 0, 0], ["Cd", "3a", 0, 0, 0.4758], ["N", "9b", 0.1699, 0.7814, 0.32], ["O", "9b", 0.0013, 0.7671, 0.2945], ["O", "9b", 0.1119, 0.3764, 0.4265]], "relaxed_in": "r²SCAN", "starting_structure": "a calculated one from the Materials Project"}, "ground_state": {"method": "r²SCAN", "program": "dft", "energy_above_hull_meV_per_atom": 106, "magnetic_order": "none"}, "notes_on_the_results": {"notes": ["By Löwdin's projections, N's p orbital along the axis of Vzz holds 1.39 electrons, and the two across it 0.94 each on average. These counts move charge from anions to cations, so they compare only between sites with like neighbours, and to about 0.03 electron. In our tests such counts followed large changes of a gradient, but not always those of about 10%.", "The remaining notes are on the crystal's structure and ground state.", "Learned potentials relaxed some other structures of this formula and put them higher, and DFT didn't calculate them, so one may still be lower."]}, "run_times": {"this_property": ["r²SCAN single point with electric field gradients (11 atoms, 250 k-points): 14 s on 4 vCPUs (AMD EPYC).", "r²SCAN single point (11 atoms, 250 k-points): 17 s on 4 vCPUs (AMD EPYC).", "Together these used 2.1 vCPU-minutes."]}}